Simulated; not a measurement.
{"formula": "ZnIn2SnSb4", "space_group": "I-42m", "property": "lattice thermal conductivity", "of": {"temperature_K": 600}, "method": {"name": "the phonons' Boltzmann equation with three-phonon, four-phonon and isotope scattering, and wave-like tunnelling between branches, on forces from r²SCAN+rVV10", "program": "The DFT code, phono3py 4.13 and FourPhonon 1.3, with our own scripts for the force constants", "known_error": "In our test of r²SCAN near 300 K on 44 crystals that are bonded in three dimensions, it lay typically 13% above single crystals' measured values and 50% above polycrystals', and one in ten was off by a factor of 2."}, "notes": ["The crystal is taken as perfectly ordered, and any mixing of its elements on one kind of site, as in a solid solution, would usually lower the conductivity, and greatly if their masses differ widely.", "The conductivity is a mean over directions, for the perfect lattice as it is at 0 K, whether or not that survives to this temperature.", "The force constants were fitted to the forces in 140 randomly displaced supercells, without the long-range forces of Born charges, for which the crystal's gap in r²SCAN+rVV10 is too narrow.", "The strongest bonds set the cubic forces' share, which says little of a loosely held atom.", "The carriers' medians are weighted by the heat that each mode carries, and that of the free path needn't be the product of the other two. These medians follow whichever modes still carry the heat, so more scattering can raise them.", "Branches are counted from the lowest at each wavevector.", "The phonons' mesh has 1,210 wavevectors, and a listed mode's share of the heat is that of all its equivalent wavevectors together. The modes nearest Γ also stand for the longer waves that the mesh misses, so their shares, and those of the lowest frequencies, depend on the mesh. The four-phonon rates are sampled at random, so the lifetime and share of a mode that is scattered mostly that way can be far off.", "Tunnelling between branches is in the conductivity, and is left out of the shares of the heat and of the medians.", "The grains' walls are taken to scatter every phonon. The values by axis within one grain have the bulk crystal's tunnelling.", "Wavevectors q are in the reciprocal axes of the conventional cell.", "The values leave out spin–orbit coupling.", "The remaining notes are on the crystal's structure and ground state.", "With spin–orbit coupling a gap in r²SCAN+rVV10 is usually too narrow, so it needn't be nearer the real one than the gap without."], "caution": "The crystal's structure or ground state is in some doubt; see the notes after the results.", "structure": {"cell": {"a": 6.397, "c": 12.844}, "sites": [["Zn", "2a", 0, 0, 0], ["In", "4d", 0, 0.5, 0.25], ["Sn", "2b", 0, 0, 0.5], ["Sb", "8i", 0.2374, 0.2374, 0.12]], "relaxed_in": "r²SCAN+rVV10", "starting_structure": "a calculated one, made by putting other elements into a structure from the Materials Project or the Crystallography Open Database and relaxing it with the learned potential PET-OMat"}, "values": {"conductivity_W_per_m_K": 4.7, "conductivity_by_axis_W_per_m_K": {"a": 4.7, "b": 4.7, "c": 4.5}, "isotopically_pure_conductivity_W_per_m_K": 4.7, "conductivity_in_100_nm_grains_W_per_m_K": 2.5, "conductivity_by_axis_within_one_100_nm_grain_W_per_m_K": {"a": 2.5, "b": 2.5, "c": 2.4}, "frequency_below_which_heat_is_carried_in_100_nm_grains_cm-1": {"50%": 41, "90%": 103}, "percent_of_heat_by_the_lowest_three_branches_in_100_nm_grains": 54, "lattice_thermal_diffusivity_mm2_per_s": 3.7, "isochoric_heat_capacity_MJ_per_m3_K": 1.25, "heat_carriers": {"median_free_path_nm": 94, "median_speed_km_per_s": 1.9, "median_lifetime_ps": 45, "percent_of_heat_capacity_that_carries_half_the_heat": 0.9}, "frequency_below_which_heat_is_carried_cm-1": {"50%": 29, "90%": 75}, "percent_of_heat_by_frequency_cm-1": {"0 to 20": 29, "20 to 40": 41, "40 to 60": 16, "60 to 80": 5, "80 to 100": 3, "100 to 120": 2, "over 120": 3}, "percent_of_heat_by_branch": {"1": 26, "2": 27, "3": 20, "4": 4, "5": 3, "6": 4, "7 to 24": 17}, "modes_that_carry_the_most_heat": [{"branch": 3, "at": "q = (1/11, 0, 0)", "equivalent_wavevectors": 4, "frequency_cm-1": 17, "speed_km_per_s": 3.5, "lifetime_ps": 180, "percent_of_heat": 4.4}, {"branch": 3, "at": "q = (1/11, 0, 1/5)", "equivalent_wavevectors": 8, "frequency_cm-1": 27, "speed_km_per_s": 3.6, "lifetime_ps": 72, "percent_of_heat": 3.6}, {"branch": 2, "at": "q = (1/11, 0, 0)", "equivalent_wavevectors": 4, "frequency_cm-1": 11, "speed_km_per_s": 2.2, "lifetime_ps": 320, "percent_of_heat": 3.1}, {"branch": 1, "at": "q = (1/11, 0, 0)", "equivalent_wavevectors": 4, "frequency_cm-1": 10, "speed_km_per_s": 2.2, "lifetime_ps": 290, "percent_of_heat": 2.9}, {"branch": 2, "at": "q = (1/11, 0, 1/5)", "equivalent_wavevectors": 8, "frequency_cm-1": 16, "speed_km_per_s": 2.2, "lifetime_ps": 150, "percent_of_heat": 2.8}, {"branch": 3, "at": "q = (1/11, 1/11, 0)", "equivalent_wavevectors": 4, "frequency_cm-1": 25, "speed_km_per_s": 3.7, "lifetime_ps": 110, "percent_of_heat": 2.6}, {"branch": 3, "at": "q = (0, 0, 1/5)", "equivalent_wavevectors": 2, "frequency_cm-1": 18, "speed_km_per_s": 3.5, "lifetime_ps": 170, "percent_of_heat": 2.4}, {"branch": 1, "at": "q = (1/11, 0, 1/5)", "equivalent_wavevectors": 8, "frequency_cm-1": 11, "speed_km_per_s": 1.6, "lifetime_ps": 250, "percent_of_heat": 2.4}], "heat_capacity_weighted_anharmonic_linewidth_percent_of_frequency": 2.3, "cubic_forces_at_classical_thermal_displacements_percent_of_harmonic": 27, "four_phonon_percent_of_heat_carrying_phonons_scattering": 30, "tunnelling_percent_of_conductivity": 3}, "ground_state": {"method": "r²SCAN+rVV10", "program": "dft", "energy_above_hull_meV_per_atom": 5, "magnetic_order": "none"}, "notes_on_the_results": {"notes": ["The conductivity would be 53% higher without four-phonon scattering, and 1% lower in the relaxation-time approximation.", "Our own correction for the longest sound waves, which phono3py's mesh samples poorly, gives 13% of the conductivity.", "Tunnelling isn't calculated again for the mean values without four-phonon scattering, with one isotope of each element and in grains, but is held at 0.14 W/(m K).", "By the fitted force constants, the lowest optical mode at Γ is 41 cm⁻¹, moving the atoms mostly perpendicular to c, with 48% of its kinetic energy on Sb, 27% on In, 13% on Sn and 11% on Zn; and the lowest mode of the waves that double the cell, at q = (1/2, 1/2, 0), is 32 cm⁻¹, moving the atoms mostly perpendicular to c, with 52% of its kinetic energy on In and 48% on Sb. Under 40 cm⁻¹ the fit can be off by tens of cm⁻¹, and can hide a weak instability.", "A separate calculation of its harmonic spectrum, by frozen waves, found no imaginary mode at its own wavevectors.", "The remaining notes are on the crystal's structure and ground state.", "In r²SCAN+rVV10, a gap as narrow as this crystal's is often half the real one, or less."]}, "run_times": {"this_property": ["Drawing of randomly displaced supercells: 1 s on 4 vCPUs (AMD EPYC).", "r²SCAN+rVV10 single point, 144 runs: from 11 s (32 atoms, 12 k-points) to 86 s (40 atoms, 60 k-points) on 16 vCPUs, summing to 60 min.", "phono3py and FourPhonon, phonon Boltzmann transport with three-phonon scattering and randomly sampled four-phonon processes, after a fit of force constants to given forces (8 atoms, 1,210 three-phonon q-points): 2.4 min on 16 vCPUs (AMD EPYC).", "Together these used 17 vCPU-hours."]}}